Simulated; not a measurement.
{"formula": "Ba4ZnTiTa2O12", "space_group": "P4/mmm", "property": "large polarons", "method": {"name": "r²SCAN, by Fröhlich's model and Feynman's solution of it, from the band masses, the Born charges and the vibrations at Γ", "program": "dft", "known_error": "In our tests on six simple semiconductors and halides, the electrons' coupling lay within 20% of the value that follows from measurements in five (listed by Devreese, arXiv:cond-mat/0004497) and was half of it in CuCl (whose measured phonon we took from memory), and holes, edges of d or f bands and compounds of Pb, Bi or Po weren't tested."}, "notes": ["Spin–orbit coupling is left out. Where an edge is made of the levels of Ta, other than s levels, it can change that carrier's mass severalfold, and the other values change with the mass.", "Masses are in electron masses, at the polar phonons' energy from each band edge, and α is the Fröhlich coupling. The model leaves out short-range forces, which can trap a carrier whatever its α.", "The remaining notes are on the crystal's structure and ground state.", "The gap in r²SCAN is typically 20 to 30% too narrow, by our tests."], "caution": "Some of these results are doubtful; see the notes after them.", "values": {"electron_frohlich_coupling": null, "electron_polaron_binding_meV": null, "electron_polaron_mass_m_e": null, "hole_frohlich_coupling": null, "hole_polaron_binding_meV": null, "hole_polaron_mass_m_e": null, "mean_longitudinal_polar_phonon_meV": null}, "structure": {"cell": {"a": 5.744, "c": 8.15}, "sites": [["Ba", "4i", 0, 0.5, 0.2412], ["Zn", "1a", 0, 0, 0], ["Ti", "1d", 0.5, 0.5, 0.5], ["Ta", "1b", 0, 0, 0.5], ["Ta", "1c", 0.5, 0.5, 0], ["O", "2g", 0, 0, 0.2627], ["O", "2h", 0.5, 0.5, 0.2555], ["O", "4j", 0.2591, 0.2591, 0], ["O", "4k", 0.2522, 0.2522, 0.5]], "relaxed_in": "r²SCAN", "starting_structure": "a calculated one from the Materials Project"}, "ground_state": {"method": "r²SCAN", "program": "dft", "energy_above_hull_meV_per_atom": 18, "magnetic_order": "none"}, "notes_on_the_results": {"notes": ["A vibration at Γ is imaginary, at 161i cm⁻¹, so the crystal would distort. That vibration's kinetic energy is 52% O, 25% Ti and 22% Ta.", "ε∞ is 4.95. What follows is for the undistorted crystal, and leaves out any vibration that stays imaginary with the long wave's own field. By the others, 1/ε∞ − 1/ε₀, as a mean over directions, is 0.240, which is over 1/ε∞, as it can be only in an unstable crystal. The longitudinal polar modes that screen most lie between 13 and 86 meV. One mean stands for them only roughly. Of all this, only ε∞ counts as a value.", "Electrons: the conductivity mass is 0.68, and α uses ⟨√m⟩² = 0.90. Summed over the polar modes, α is 3.75, and with a mean phonon of 54 meV the length √(ħ/2mω) is 8.8 Å. The polaron is bound by 215 meV, and its mass is 3.5. With the band's anisotropy, the coupling is taken to add to the polaron's mass as α = 5.51 would in a round band. By direction and band, the masses run from about 0.42 to 11 or more, so one mass stands for them only roughly. The polaron's mass is unsure, since at so strong a coupling it rises steeply with any error in α, and the carrier may trap itself. None of these numbers for the electrons counts as a value, since the crystal would distort.", "Holes: the conductivity mass is 0.77, and α uses ⟨√m⟩² = 1.1. Summed over the polar modes, α is 4.22, and with a mean phonon of 54 meV the length √(ħ/2mω) is 7.8 Å. The polaron is bound by 245 meV, and its mass is 4.6. With the band's anisotropy, the coupling is taken to add to the polaron's mass as α = 5.80 would in a round band. By direction and band, the masses run from about 0.43 to 21 or more, so one mass stands for them only roughly. The polaron's mass is unsure, since at so strong a coupling it rises steeply with any error in α, and the carrier may trap itself. None of these numbers for the holes counts as a value, since the crystal would distort.", "The remaining notes are on the crystal's structure and ground state.", "Another structure of this formula, one from the Materials Project in space group I4_1/amd, lies 10 meV per atom below the crystal."]}, "run_times": {"this_property": ["r²SCAN DFPT Γ-point phonons, permittivity and Born charges with their ground state (20 atoms, 64 k-points, further k-points of its own for the field's response): 3.1 min on 4 vCPUs (Intel Xeon 6975P-C).", "r²SCAN single point with band energies, 2 runs (20 atoms, 36 k-points): 5 s (bands at 56 k-points) and 13 s (bands at 49 k-points) on 16 vCPUs.", "Together these used 17 vCPU-minutes."]}}